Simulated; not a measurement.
{"formula": "Sr5PdAg2", "space_group": "Pbam", "property": "Bader charges", "method": {"name": "r²SCAN, with Bader's analysis of the density", "program": "our DFT code", "known_error": "In our tests on over 100 crystals, our DFT code's and VASP's mean charges of an element differed by 0.01 e in the median, and by about 0.3 e at most, in perchlorates, where our DFT code's match a calculation with all the electrons."}, "notes": ["Sites are numbered by element in the order of the structure's list, and are given only where an element's atoms differ by 0.05 e or more.", "A Bader charge is not an oxidation state: in a salt it's usually smaller, and in an alloy it also counts how the atoms share the space.", "Our own script averages the atoms' charges, and gives any maximum of the density on a bond between two like atoms of a non-metal or metalloid to those atoms.", "Electrons between the atoms, as in an electride, count as an atom's unless the density has a maximum there."], "structure": {"cell": {"a": 8.845, "b": 13.667, "c": 4.68}, "sites": [["Sr", "2a", 0, 0, 0], ["Sr", "4g", 0.1629, 0.3044, 0], ["Sr", "4h", 0.1722, 0.5869, 0.5], ["Pd", "2c", 0, 0.5, 0], ["Ag", "4h", 0.043, 0.8276, 0.5]], "relaxed_in": "r²SCAN", "starting_structure": "a calculated one from the Alexandria database"}, "values": {"mean_charges_e": {"Sr": 1.2, "Pd": -2.3, "Ag": -1.84}, "charges_of_unlike_sites_e": {"Sr1": 1.15, "Sr2": 1.24, "Sr3": 1.18}, "mean_basin_volumes_Å3": {"Sr": 25.1, "Pd": 51.9, "Ag": 52.6}}, "ground_state": {"method": "r²SCAN", "program": "our DFT code", "energy_above_hull_meV_per_atom": 28, "magnetic_order": "none"}, "run_times": {"this_property": ["Our DFT code, r²SCAN single point with Bader charges (16 atoms, 162 k-points): 35 s on 16 vCPUs (Intel Xeon)."]}}